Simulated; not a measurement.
{"material": "amorphous Si₉₃N₇ at 2.264 g/cm³", "nominal_atomic_percent": {"N": 7.0, "Si": 93.0}, "how_its_cells_were_made": "Learned potentials (NEPs) cooled 6 melts of about 101 atoms (starting temperature 2100 to 2200 K) at 3.6 to 60 K/ps, at the stated density. Of several coolings of each, the amorphous one of lowest energy was annealed by the learned potential PET-MAD. The amorphous ones were 2 from NEP89 and 4 from the NEP fitted to PBEsol. VASP, in r²SCAN+rVV10 without spin, then relaxed each glass's atoms at 0 K. Springs hindered gas molecules from forming while it was hot. The density is an input. So fast a quench leaves far more dangling bonds than a real film has, and the composition may really crystallise or unmix.", "cells": 6, "density": {"method": "It's an input.", "g_per_cm3": 2.26}, "pressure": {"method": "The static pressure at that density, in r²SCAN+rVV10 by our DFT code.", "known_error": "It was within 1.5 GPa of VASP's in 19 films. It depends on the quench, and isn't a prediction of a deposited film's stress.", "gpa": -1.7}, "thermal_conductivity": {"method": "Calculated by the harmonic theory of Allen and Feldman, in r²SCAN+rVV10 without spin, by our plane-wave PAW DFT code. That relaxed each cell's atoms again at its volume, to 0.003 eV/Å, and found its force constants by perturbation theory, at 500 eV and the k-point (¼, ¼, ¼). They were interpolated to 4×4×4 wavevectors, with the long-ranged forces of the Born charges. Those forces are left out in cells 1, 2, 3, 5 and 6, where the filled and empty levels at that k-point, which may be a defect's, lie within 0.5 eV, and the levels there are smeared by 0.05 eV. A mode's diffusivity sums its couplings to the others by the heat flux, and we gave that sum's delta function a Gaussian's standard deviation of 1.1 to 1.2 meV, which is four spacings of the lower half of the modes. The modes have Bose–Einstein statistics, and the structure is frozen at every temperature. Anharmonicity, the long free paths of sound waves, any electrons' heat and a film's interfaces are left out.", "known_error": "It failed its check, and can read far too low. For 17 films of silicon nitride, silicon and carbon at room temperature, it gave a median 0.7 of the measured value, and 0.4 to 1.0 for eight in ten. It told them apart no better than one constant does. Hydrogenated silicon came out at a third of the measured value, and a bulk diamond-like carbon at under a tenth. Three carbon films read 0.8 to 1.5 at room temperature, and 0.4 to 0.9 at 100 K.", "numerical_tests": "In tests on ten networks' cells, more k-points moved the value at 300 K by 1% or less, and the Born charges' forces by up to 3%. Twice the atoms raised silicon's by 11%. VASP's force constants, with our own sum, agreed within about 1% in one cell.", "cautions": ["Some of these results are doubtful; see the notes after them."], "at_300_k_w_per_m_k": 0.769, "its_standard_error_over_the_cells": 0.01, "by_cell_at_300_k_w_per_m_k": {"1": 0.743, "2": 0.8, "3": 0.715, "4": 0.788, "5": 0.795, "6": 0.774}, "thermal_diffusivity_at_300_k_mm2_per_s": 0.466, "by_temperature_w_per_m_k": {"100 K": 0.457, "150 K": 0.606, "200 K": 0.69, "250 K": 0.739, "300 K": 0.769, "400 K": 0.802, "500 K": 0.819, "600 K": 0.829}, "notes_on_the_results": {"cautions": ["In cells 2, 4, 5 and 6, halving or doubling the Gaussian changes the value at 300 K by 10 to 13%.", "In every cell, halving or doubling the Gaussian changes the value at 100 K by 14 to 19%."]}}, "minimum_thermal_conductivity": {"method": "Cahill and Pohl's formula, for comparison, with the speeds of sound from Voigt's averages of VASP's r²SCAN+rVV10 elastic constants. For those a learned potential proposed how the ions follow a strain.", "known_error": "For 17 films, the value at 300 K was a median 0.75 of the measured one, and 0.55 to 1.5 for eight in ten. It told them apart no better than one constant does.", "longitudinal_and_transverse_speeds_km_per_s": [7.69, 4.54], "at_300_k_w_per_m_k": 1.0, "at_high_temperature_w_per_m_k": 1.3}, "thermodynamics": {"method": "Our harmonic sums over the same r²SCAN+rVV10 modes of our DFT code, at constant volume.", "known_error": "They weren't checked against measurements. They leave out anharmonicity, expansion, the glass transition and the configurational entropy.", "heat_capacity_j_per_g_k": {"100 K": 0.289, "150 K": 0.459, "200 K": 0.584, "250 K": 0.67, "300 K": 0.729, "400 K": 0.8, "500 K": 0.839, "600 K": 0.862}, "vibrational_entropy_at_300_k_j_per_k_and_mole_of_atoms": 19.8, "zero_point_energy_mev_per_atom": 62.5}, "vibrations": {"method": "Our sums over the same harmonic r²SCAN+rVV10 modes and Allen–Feldman diffusivities of our DFT code, with the cells pooled. A participation ratio is 1 where all atoms share a mode's energy equally.", "known_error": "They weren't checked against measurements. In four cells of various glasses, VASP's wavenumbers agreed within about 5 cm⁻¹ (root mean square). So small a cell describes the lowest band poorly, and overstates a localised mode's participation ratio.", "columns": ["per cent of the modes", "their mean diffusivity in mm²/s", "per cent of the conductivity at 300 K", "their mean participation ratio at Γ", "per cent of the infrared intensity at Γ, by the Born charges of cell 4"], "by_wavenumber_per_cm": {"0 to 100": [3.8, 1.754, 18.0, 0.45, 0.2], "100 to 200": [26.7, 0.61, 42.2, 0.56, 3.0], "200 to 300": [12.9, 0.67, 20.8, 0.5, 3.1], "300 to 400": [19.1, 0.315, 13.0, 0.47, 6.5], "400 to 500": [26.1, 0.114, 5.6, 0.35, 10.0], "500 to 600": [6.6, 0.032, 0.4, 0.12, 1.9], "600 to 700": [0.4, 0.004, 0.0, 0.06, 6.9], "700 to 800": [1.3, 0.004, 0.0, 0.03, 16.5], "800 to 900": [2.2, 0.006, 0.0, 0.03, 44.7], "900 to 1000": [0.8, 0.002, 0.0, 0.02, 7.1], "1000 to 1100": [0.1, 0.0, 0.0, 0.02, 0.0]}}, "run_times": ["r²SCAN+rVV10 relaxation, perturbation theory and Allen–Feldman sums in our DFT code, 5 runs (98 to 104 atoms): 1,250 to 1,888 s each on 16 vCPUs (AMD EPYC).", "r²SCAN+rVV10 relaxation, perturbation theory with a field and Allen–Feldman sums in our DFT code (98 atoms): 1,733 s on 16 vCPUs (AMD EPYC)."]}